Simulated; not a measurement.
{"series": "The ions of IrHₙCl, in the gas", "what_changes": "the number of H ligands, n", "about": "These values are gathered from the members' own records, and the series may have further members that aren't given here. A pair of members is compared in the methods that have both. The methods disagree on it if two put it in opposite orders, each by more than any stated margin, and it's otherwise too close to tell if one is within that margin. Signs are counted likewise. A percentage is null where the mean size is within the margin. Agreement between methods doesn't show that they're right.", "quantities": [{"quantity": "the vertical ionisation energy, in eV", "methods_and_checks": ["Single points in PySCF, in a triple-zeta basis with diffuse functions (quadruple zeta for CCSD(T)), on ωB97X-D3(BJ) structures, with a shared spin–orbit shift and, unless the value is vertical, zero-point energy. A member may never have been made. The check that follows covers only the members that are marked as within it. On 24 measured vertical ionisation energies of transition metals' compounds (d⁰ and d¹⁰ halides and oxides, metallocenes and two carbonyls), ωB97M-V is off by a mean of 0.22 eV (2.3%), which passes the limit of 5% that was set beforehand, as do its trends."], "members": [{"member": "IrCl", "note": "The lowest state of IrCl⁺ at the neutral's structure differs from the neutral's by more than one electron's orbital, so a spectrum's first strong band may be another's.", "ωB97M-V": 9.13, "PBE0-D3(BJ)": 9.03, "r²SCAN-D4": 9.11, "B2GP-PLYP-D3(BJ)": 9.12, "CCSD(T)": 9.08}, {"member": "IrHCl", "ωB97M-V": 9.17, "PBE0-D3(BJ)": 9.08, "r²SCAN-D4": 9.01, "B2GP-PLYP-D3(BJ)": 9.19, "CCSD(T)": 9.13}, {"member": "IrH2Cl", "ωB97M-V": 9.2, "PBE0-D3(BJ)": 9.11, "r²SCAN-D4": 9.0, "B2GP-PLYP-D3(BJ)": 9.17, "CCSD(T)": 9.2}], "agreement": {"margin": 0.05, "all methods": {"on_each_member's_sign": {"agree": 3, "disagree": 0}, "on_each_pair's_order": {"agree": 0, "disagree": 2, "too_close_to_tell": 1}}, "PBE0-D3(BJ) against ωB97M-V": {"on_each_member's_sign": {"agree": 3, "disagree": 0}, "on_each_pair's_order": {"agree": 1, "disagree": 0, "too_close_to_tell": 2}, "mean_difference": -0.0933, "mean_absolute_difference_as_percent_of_the_mean_size": 1.0, "mean_absolute_difference_in_changes_between_members_as_percent_of_their_mean_size": null}, "r²SCAN-D4 against ωB97M-V": {"on_each_member's_sign": {"agree": 3, "disagree": 0}, "on_each_pair's_order": {"agree": 0, "disagree": 1, "too_close_to_tell": 2}, "mean_difference": -0.127, "mean_absolute_difference_as_percent_of_the_mean_size": 1.4, "mean_absolute_difference_in_changes_between_members_as_percent_of_their_mean_size": null}, "B2GP-PLYP-D3(BJ) against ωB97M-V": {"on_each_member's_sign": {"agree": 3, "disagree": 0}, "on_each_pair's_order": {"agree": 0, "disagree": 0, "too_close_to_tell": 3}, "mean_difference": -0.00667, "mean_absolute_difference_as_percent_of_the_mean_size": 0.2, "mean_absolute_difference_in_changes_between_members_as_percent_of_their_mean_size": null}, "CCSD(T) against ωB97M-V": {"on_each_member's_sign": {"agree": 3, "disagree": 0}, "on_each_pair's_order": {"agree": 1, "disagree": 0, "too_close_to_tell": 2}, "mean_difference": -0.03, "mean_absolute_difference_as_percent_of_the_mean_size": 0.3, "mean_absolute_difference_in_changes_between_members_as_percent_of_their_mean_size": null}}}, {"quantity": "the adiabatic ionisation energy, in eV", "methods_and_checks": ["Single points in PySCF, in a triple-zeta basis with diffuse functions (quadruple zeta for CCSD(T)), on ωB97X-D3(BJ) structures, with a shared spin–orbit shift and, unless the value is vertical, zero-point energy. A member may never have been made. Each ion has the lowest form that any start reached. Other isomers weren't searched for, and may lie lower. The check that follows covers only the members that are marked as within it. On 23 measured adiabatic ionisation energies of transition metals' compounds (small oxides, carbonyls, Cp compounds and three monofluorides), ωB97M-V is off by a mean of 0.22 eV (2.9%), which passes the limit of 5% that was set beforehand, as do its trends."], "members": [{"member": "IrCl", "ωB97M-V": 9.02, "PBE0-D3(BJ)": 8.96, "r²SCAN-D4": 9.05, "B2GP-PLYP-D3(BJ)": 9.09, "CCSD(T)": 9.03}, {"member": "IrHCl", "ωB97M-V": 9.06, "PBE0-D3(BJ)": 8.97, "r²SCAN-D4": 8.92, "B2GP-PLYP-D3(BJ)": 9.05, "CCSD(T)": 9.03}, {"member": "IrH2Cl", "ωB97M-V": 9.11, "PBE0-D3(BJ)": 9.01, "r²SCAN-D4": 8.96, "B2GP-PLYP-D3(BJ)": 9.06, "CCSD(T)": 9.11}], "agreement": {"margin": 0.05, "all methods": {"on_each_member's_sign": {"agree": 3, "disagree": 0}, "on_each_pair's_order": {"agree": 0, "disagree": 1, "too_close_to_tell": 2}}, "PBE0-D3(BJ) against ωB97M-V": {"on_each_member's_sign": {"agree": 3, "disagree": 0}, "on_each_pair's_order": {"agree": 0, "disagree": 0, "too_close_to_tell": 3}, "mean_difference": -0.0833, "mean_absolute_difference_as_percent_of_the_mean_size": 0.9, "mean_absolute_difference_in_changes_between_members_as_percent_of_their_mean_size": 44.4}, "r²SCAN-D4 against ωB97M-V": {"on_each_member's_sign": {"agree": 3, "disagree": 0}, "on_each_pair's_order": {"agree": 0, "disagree": 1, "too_close_to_tell": 2}, "mean_difference": -0.0867, "mean_absolute_difference_as_percent_of_the_mean_size": 1.2, "mean_absolute_difference_in_changes_between_members_as_percent_of_their_mean_size": 200.0}, "B2GP-PLYP-D3(BJ) against ωB97M-V": {"on_each_member's_sign": {"agree": 3, "disagree": 0}, "on_each_pair's_order": {"agree": 0, "disagree": 0, "too_close_to_tell": 3}, "mean_difference": 0.00333, "mean_absolute_difference_as_percent_of_the_mean_size": 0.5, "mean_absolute_difference_in_changes_between_members_as_percent_of_their_mean_size": 133.3}, "CCSD(T) against ωB97M-V": {"on_each_member's_sign": {"agree": 3, "disagree": 0}, "on_each_pair's_order": {"agree": 1, "disagree": 0, "too_close_to_tell": 2}, "mean_difference": -0.00667, "mean_absolute_difference_as_percent_of_the_mean_size": 0.1, "mean_absolute_difference_in_changes_between_members_as_percent_of_their_mean_size": 44.4}}}, {"quantity": "the adiabatic electron affinity, in eV", "methods_and_checks": ["Single points in PySCF, in a triple-zeta basis with diffuse functions (quadruple zeta for CCSD(T)), on ωB97X-D3(BJ) structures, with a shared spin–orbit shift and, unless the value is vertical, zero-point energy. A member may never have been made. Each ion has the lowest form that any start reached. Other isomers weren't searched for, and may lie lower. The check that follows covers only the members that are marked as within it. On 36 measured adiabatic electron affinities of transition metals' compounds (mostly oxides and carbonyls, with only two halides), ωB97M-V is off by a mean of 0.20 eV (9.8%), which passes the limit of 12% that was set beforehand, as do its trends."], "members": [{"member": "IrCl", "note": "The spin–orbit shift, which is only rough for a transition metal's ions, is 0.16 eV for this value. The doublet of IrCl⁻ lies too close to its quartet to be sure of its spin.", "ωB97M-V": 1.75, "PBE0-D3(BJ)": 1.84, "r²SCAN-D4": 1.94, "B2GP-PLYP-D3(BJ)": 1.87, "CCSD(T)": 1.99}, {"member": "IrHCl", "ωB97M-V": 2.72, "PBE0-D3(BJ)": 2.6, "r²SCAN-D4": 2.68, "B2GP-PLYP-D3(BJ)": 2.7, "CCSD(T)": 2.72}, {"member": "IrH2Cl", "ωB97M-V": 2.56, "PBE0-D3(BJ)": 2.46, "r²SCAN-D4": 2.45, "B2GP-PLYP-D3(BJ)": 2.53, "CCSD(T)": 2.54}], "agreement": {"margin": 0.05, "all methods": {"on_each_member's_sign": {"agree": 3, "disagree": 0}, "on_each_pair's_order": {"agree": 3, "disagree": 0}}, "PBE0-D3(BJ) against ωB97M-V": {"on_each_member's_sign": {"agree": 3, "disagree": 0}, "on_each_pair's_order": {"agree": 3, "disagree": 0}, "mean_difference": -0.0433, "mean_absolute_difference_as_percent_of_the_mean_size": 4.4, "mean_absolute_difference_in_changes_between_members_as_percent_of_their_mean_size": 21.6}, "r²SCAN-D4 against ωB97M-V": {"on_each_member's_sign": {"agree": 3, "disagree": 0}, "on_each_pair's_order": {"agree": 3, "disagree": 0}, "mean_difference": 0.0133, "mean_absolute_difference_as_percent_of_the_mean_size": 4.8, "mean_absolute_difference_in_changes_between_members_as_percent_of_their_mean_size": 30.9}, "B2GP-PLYP-D3(BJ) against ωB97M-V": {"on_each_member's_sign": {"agree": 3, "disagree": 0}, "on_each_pair's_order": {"agree": 3, "disagree": 0}, "mean_difference": 0.0233, "mean_absolute_difference_as_percent_of_the_mean_size": 2.4, "mean_absolute_difference_in_changes_between_members_as_percent_of_their_mean_size": 15.5}, "CCSD(T) against ωB97M-V": {"on_each_member's_sign": {"agree": 3, "disagree": 0}, "on_each_pair's_order": {"agree": 3, "disagree": 0}, "mean_difference": 0.0733, "mean_absolute_difference_as_percent_of_the_mean_size": 3.7, "mean_absolute_difference_in_changes_between_members_as_percent_of_their_mean_size": 26.8}}}, {"quantity": "the peak of the total cross section for ionisation by electrons, in Å²", "methods_and_checks": ["The binary-encounter-Bethe (BEB) model, on PySCF's Hartree–Fock orbitals with its threshold moved to DFT's ionisation energy, or on G₀W₀'s levels from ωB97X-D3(BJ). Both have core potentials beyond Ne. On 1 measured peak cross section of a transition metal's compound, BEB on Hartree–Fock's levels is off by 0.30 Å² (2.0%), but that is too few to judge."], "members": [{"member": "IrCl", "BEB on Hartree–Fock's levels": 9.42, "BEB on G₀W₀'s levels": 11.0}, {"member": "IrHCl", "BEB on Hartree–Fock's levels": 9.84, "BEB on G₀W₀'s levels": 11.4}, {"member": "IrH2Cl", "BEB on Hartree–Fock's levels": 10.4, "BEB on G₀W₀'s levels": 11.6}], "agreement": {"BEB on G₀W₀'s levels against BEB on Hartree–Fock's levels": {"on_each_member's_sign": {"agree": 3, "disagree": 0}, "on_each_pair's_order": {"agree": 3, "disagree": 0}, "mean_difference": 1.45, "mean_absolute_difference_as_percent_of_the_mean_size": 14.6, "mean_absolute_difference_in_changes_between_members_as_percent_of_their_mean_size": 38.8}}}, {"quantity": "the mean static electronic polarisability, in Å³", "methods_and_checks": ["ωB97M-V without its VV10 term, in PySCF, with all electrons in x2c-TZVPPall and diffuse functions. The polarisability is the electronic part alone, from the dipole in small static fields. The check that follows covers only the members that are marked as within it. On 16 measured polarisabilities (of hydrides, halides, three metallocenes and OsO4), ωB97M-V is off by a mean of 0.31 Å³ (3.6%), which passes the limit of 6% that was set beforehand, as do its trends."], "members": [{"member": "IrCl", "ωB97M-V": 8.21}, {"member": "IrHCl", "note": "It has no value, since the dipole didn't change linearly with the field."}, {"member": "IrH2Cl", "ωB97M-V": 8.02}]}]}